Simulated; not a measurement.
{"formula": "Ca2HfO4", "space_group": "Pbam", "property": "band gap", "method": {"name": "HSE06, without phonons or spin–orbit coupling, but for the values that name the coupling", "program": "dft"}, "notes": ["The change that spin–orbit coupling makes to the gap is from HSE06 made self-consistent with it."], "caution": "The crystal's structure or ground state is in some doubt; see the notes after the results.", "structure": {"cell": {"a": 5.709, "b": 9.847, "c": 3.263}, "sites": [["Ca", "4g", 0.0669, 0.3195, 0], ["Hf", "2b", 0, 0, 0.5], ["O", "4g", 0.2278, 0.0445, 0], ["O", "4h", 0.138, 0.8066, 0.5]], "relaxed_in": "r²SCAN", "starting_structure": "a calculated one from the Materials Project"}, "values": {"band_gap_eV": 5.46, "gap_type": "direct", "valence_top_at": "Γ", "conduction_bottom_at": "Γ", "least_direct_gap_eV": 5.46, "band_gap_with_spin_orbit_eV": 5.46, "least_direct_gap_with_spin_orbit_eV": 5.46}, "ground_state": {"method": "r²SCAN", "program": "dft", "energy_above_hull_meV_per_atom": 3, "band_gap_eV": 4.36, "band_gap_with_spin_orbit_eV": 4.36, "magnetic_order": "none"}, "notes_on_the_results": {"notes": ["The remaining notes are on the crystal's structure and ground state.", "Learned potentials relaxed some other structures of this formula and put them higher, and DFT didn't calculate them, so one may still be lower."], "on_the_method": {"known_error": "In our tests on crystals other than halides to which it gave 4 to 6 eV, HSE06 missed 14 measured band gaps by 0.4 eV on average, nearly always too narrow, and 28 edges of absorption by as much, either way."}}, "run_times": {"this_property": ["HSE06 single point with band energies (14 atoms, 30 k-points, bands at 2 k-points): 46 s on 16 vCPUs (AMD EPYC).", "HSE06 single point (14 atoms, 30 k-points): 30 s on 16 vCPUs (AMD EPYC).", "HSE06+SOC single point (14 atoms, 30 k-points): 4.6 min on 16 vCPUs (Intel Xeon).", "Together these used 94 vCPU-minutes."]}}